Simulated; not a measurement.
{"formula": "Fe4RuIr3", "space_group": "I4/mmm", "property": "Mössbauer parameters", "of": {"nucleus": "193Ir"}, "method": {"name": "r²SCAN", "program": "dft", "known_error": "These runs use the DFT code's usual PAW data, as the ground state did."}, "notes": ["The hyperfine field rests on the calculated magnetic order, leaves out its orbital and dipolar parts, which can be as large, and isn't given as a value. It has hardly been tested at this nucleus, and may be several times off.", "Spin–orbit coupling is left out, which can move the gradients at and beside Ir. In our tests it moved some heavy elements' by next to nothing, and Bi's in Bi₂Se₃ by over half.", "The gradients are those of the magnetic state, whose order, uneven filling of the orbitals or slight distortion can give a site a gradient or an asymmetry that the structure's symmetry forbids.", "The remaining notes are on the crystal's structure and ground state.", "r²SCAN puts the magnetic metals Cr, Fe and Co too low in energy beside many of their compounds, so one that has been made can seem unstable, most of all where that element is among its competing phases.", "r²SCAN can give a metal moments that are too large, or that the real one lacks, and can choose the wrong order."], "caution": "The crystal's structure or ground state is in some doubt; see the notes after the results.", "structure": {"cell": {"a": 4.215, "c": 11.933}, "sites": [["Fe", "8g", 0, 0.5, 0.1236], ["Ru", "2a", 0, 0, 0], ["Ir", "2b", 0, 0, 0.5], ["Ir", "4e", 0, 0, 0.25]], "relaxed_in": "r²SCAN", "starting_structure": "a calculated one from the Alexandria database"}, "values": {"sites": {"Ir1": {"isomer_shift_mm_per_s": 0.49, "quadrupole_splitting_mm_per_s": 0.65, "Vzz_1e21_V_per_m2": 4.22, "asymmetry": 0, "Vzz_axis": "along c", "contact_hyperfine_field_T": null}, "Ir2": {"isomer_shift_mm_per_s": 0.2, "quadrupole_splitting_mm_per_s": -0.33, "Vzz_1e21_V_per_m2": -2.14, "asymmetry": 0, "Vzz_axis": "along c", "contact_hyperfine_field_T": null}}, "mean_isomer_shift_mm_per_s": 0.3}, "ground_state": {"method": "r²SCAN", "program": "dft", "energy_above_hull_meV_per_atom": 7, "magnetic_order": "antiferromagnetic"}, "notes_on_the_results": {"notes": ["The parameters are for atoms at rest. Velocities are for the γ ray of 73 keV. The splitting has the sign of eQVzz, for the ground level's tabulated quadrupole moment Q of +751 mb (Stone, IAEA, INDC(NDS)-0833, 2021). A site's number counts its element's sites in the structure's order.", "At Ir1 the calculation gives a contact hyperfine field of zero.", "At Ir2 the calculation gives a contact hyperfine field of zero.", "By Löwdin's projections in the DFT code, Ir1's d orbitals hold 8.10 electrons, and dxy + dx²−y² − (dxz + dyz)/2 − dz² is +0.01, with z along the axis of Vzz; Ir2's d orbitals hold 8.12 electrons, and dxy + dx²−y² − (dxz + dyz)/2 − dz² is 0.00, with z along the axis of Vzz. These counts move charge from anions to cations, so they compare only between sites with like neighbours, and to about 0.03 electron. A positive imbalance makes Vzz more positive, but uneven p orbitals, which aren't counted, often outweigh it.", "The isomer shift is against Ir metal, from the density at the nucleus by a straight line that is fitted to the measured shifts of 7 sites. So few sites make the known error itself unsure, and five of them are complex ions, which we calculated in salts of our own choice.", "The remaining notes are on the crystal's structure and ground state.", "The crystal's relaxation moved far from the starting structure."]}, "run_times": {"this_property": ["r²SCAN single point with electric field gradients (16 atoms, 968 k-points, spin-polarised): 1.8 min on 16 vCPUs (Intel Xeon).", "r²SCAN single point with electric field gradients on a coarser k-mesh as a check (16 atoms, 432 k-points, spin-polarised): 1.8 min on 4 vCPUs (Intel Xeon).", "r²SCAN single point (16 atoms, 432 k-points, spin-polarised): 30 s on 16 vCPUs (Intel Xeon).", "Together these used 44 vCPU-minutes."]}}